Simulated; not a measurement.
{"formula": "CoCr2Se4", "space_group": "C2/m", "property": "surface energy and band edges", "of": {"face": "(1 1 0)", "termination": "Se, with Cr at 0.38 Å beneath it as cut"}, "method": {"name": "r²SCAN on a slab, with HSE06 for the band edges that are marked so", "program": "dft", "known_error": "Magnets with a gap are untested, and on ten faces of other crystals ionisation energies were on average 0.8 eV too low in r²SCAN and 0.4 eV off in HSE06, and up to 1.7 and 1.1 too low."}, "notes": ["The slab was started in the crystal's magnetic order, and no other was tried at the face.", "The band edges are the crystal's own, and leave out the face's states in the gap.", "The moments are sizes, for each element's outermost atoms, however deep those lie. Each is within a sphere whose radius is about 0.4 of its atom's shortest bond, so a change in that bond at the face changes the value by that alone.", "The cut breaks 10.5 Cr–Se (2.50 to 2.58 Å) and 5.2 Co–Se (2.60 Å) bonds per nm², for the two new faces together.", "The slab's atoms weren't shaken in DFT, so any distortion that orders the orbitals at the face may have been missed. In our tests with a U on six faces whose ions have a choice of orbitals, shaking lowered two surface energies, by 12 and 23%.", "The slab is bare and stoichiometric. A learned potential (PET-OMat) chose its cut and starting positions, from which r²SCAN relaxed it, with its middle held. A reconstruction may have been missed.", "The remaining notes are on the crystal's structure and ground state.", "A real form can lie above another if it is made at high pressure or temperature. DFT can also misrank two forms, as r²SCAN puts rutile above anatase, and hcp Co above bcc.", "r²SCAN's large moments can open a gap in a chalcogenide or pnictide of Fe, Co or Ni that is really a metal, as FeSe is, though a real gap may also be over twice as wide.", "r²SCAN can choose the wrong magnetic order, or give one to a crystal that really has none."], "caution": "The crystal's structure or ground state is in some doubt; see the notes after the results.", "values": {"surface_energy_J_per_m2": 0.78, "ionisation_energy_eV": 5.51, "electron_affinity_eV": 5.08, "ionisation_energy_hse06_eV": 5.8, "electron_affinity_hse06_eV": 4.48, "gap_at_face_eV": 0.33, "filled_surface_states_above_valence_top_eV": 0.1, "tensile_surface_stress_averaged_over_directions_N_per_m": 0.6, "outer_atoms_move_out_from_slab_middle_A": {"Se": 0.0}, "moment_within_spheres_of_topmost_atoms_μB": {"Cr": 2.83, "Co": 2.27}, "their_moment_within_spheres_in_the_crystal_μB": {"Cr": 2.81, "Co": 2.34}}, "structure": {"cell": {"a": 13.138, "b": 3.648, "c": 6.287, "beta": 118.1}, "sites": [["Co", "2a", 0, 0, 0], ["Cr", "4i", 0.2563, 0, 0.2748], ["Se", "4i", 0.1212, 0, 0.4528], ["Se", "4i", 0.3663, 0, 0.0283]], "relaxed_in": "r²SCAN", "starting_structure": "a calculated one from the Materials Project", "slab": {"atoms": 70, "thickness_A": 17.4, "surface_cell": {"a": 6.82, "b": 11.26, "gamma": 95.7}}}, "ground_state": {"method": "r²SCAN", "program": "dft", "energy_above_hull_meV_per_atom": 35, "magnetic_order": "antiferromagnetic"}, "notes_on_the_results": {"notes": ["The remaining notes are on the crystal's structure and ground state.", "The crystal lies 35 meV per atom above another structure of this formula, one from our own calculations in space group Fd-3m."]}, "run_times": {"this_property": ["The learned potential PET-OMat, first guess at the structure, which DFT may not use (14 atoms): 9 s on 4 vCPUs (Intel Xeon).", "The learned potential PET-OMat, screening and relaxations of candidate slabs, 3 runs (at most 96 atoms): from 54 s (1 face) to 4.4 min (15 faces) on 16 vCPUs, summing to 6.6 min.", "r²SCAN relaxation in a fixed cell, 8 runs (spin-polarised, cell with vacuum): from 39 s (28 atoms, 14 k-points, 6 steps) to 2.9 min (84 atoms, 8 k-points, 5 steps) on 16 vCPUs (AMD EPYC), summing to 11 min.", "r²SCAN single point, 16 runs (spin-polarised): from 14 s (28 atoms, 10 k-points, cell with vacuum) to 1.9 min (84 atoms, 12 k-points, cell with vacuum) on 16 vCPUs (AMD EPYC), summing to 12 min.", "r²SCAN single point with band energies, 5 runs (spin-polarised): from 12 s (14 atoms, 100 k-points, bands at 1 k-point) to 5.5 min (70 atoms, 15 k-points, bands at 17 k-points, cell with vacuum) on 16 vCPUs (AMD EPYC), summing to 14 min.", "r²SCAN single point with band energies (14 atoms, 36 k-points, bands at 1 k-point, spin-polarised): 17 s on 4 vCPUs (AMD EPYC).", "HSE06 single point with band energies (14 atoms, 36 k-points, bands at 5 k-points, spin-polarised): 85 s on 16 vCPUs (AMD EPYC).", "HSE06 single point, 2 runs (28 atoms, 10 k-points, spin-polarised, cell with vacuum): 76 to 92 min each on 16 vCPUs (AMD EPYC).", "HSE06 single point (42 atoms, 6 k-points, spin-polarised, cell with vacuum): 2.6 h on 32 vCPUs (AMD EPYC).", "HSE06 single point, with its SCF unconverged (28 atoms, 10 k-points, spin-polarised, cell with vacuum): 7.8 min on 16 vCPUs (AMD EPYC).", "HSE06 single point, with its SCF unconverged (42 atoms, 6 k-points, spin-polarised, cell with vacuum): 8.8 min on 32 vCPUs (AMD EPYC).", "HSE06 single point, unfinished (56 atoms, 6 k-points, spin-polarised, cell with vacuum): 5.0 h on 32 vCPUs (AMD EPYC).", "Together these used 308 vCPU-hours.", "These runs were for 4 cuts of its faces together."]}}